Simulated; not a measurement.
{"formula": "FrMnF4·2H2O", "space_group": "C2/c", "property": "refractive index and optical absorption", "method": {"name": "r²SCAN+U by independent particles, moved to HSE06's gap, without excitons, local fields, phonons or spin–orbit coupling", "program": "dft", "known_error": "We have no test on magnets, and in our tests on 54 other crystals with direct gaps over 1.2 eV, it missed the refractive index measured below the gap by 3% on average."}, "notes": ["In a magnet one shift for all transitions is crude, and those within an ion's own shell, which colour many such crystals, are missing.", "The onsets share the error of HSE06's gap. In our tests on 44 magnetic insulators of 3d metals, HSE06 missed the measured gap, mostly an edge of absorption, by 0.7 eV on average, and was usually too wide.", "The remaining notes are on the crystal's structure and ground state.", "Nearly all the compounds of Fr from which the hull is built are copies of like elements' compounds, so a missing competing phase is likelier than usual.", "In our tests on five chlorides and bromides, the gap in r²SCAN with a U was up to 1.5 eV too narrow. We have tested no fluoride, whose gap may be several eV too narrow.", "r²SCAN+U can choose the wrong magnetic order, or give one to a crystal that really has none."], "caution": "The crystal's structure or ground state is in some doubt; see the notes after the results.", "values": {"refractive_index_at_long_wavelengths": 1.49, "electronic_permittivity": 2.23, "refractive_index_at_589_nm": 1.51, "refractive_index_at_589_nm_by_polarisation": {"perpendicular to the ab plane": 1.47, "along b": 1.52, "along a": 1.53}, "birefringence_at_long_wavelengths": 0.061, "birefringence_at_589_nm": 0.065, "abbe_number": 62, "onset_of_direct_absorption_at_1_per_μm_eV": 4.2, "onset_above_band_gap_eV": 0.07, "onset_of_direct_absorption_at_10_per_μm_eV": 6.71, "direct_absorption_at_589_nm_per_μm": 0, "efficiency_of_an_ideal_solar_cell_0.5_μm_thick_by_direct_absorption_percent": 0.0}, "structure": {"cell": {"a": 11.922, "b": 6.756, "c": 9.372, "beta": 122.12}, "sites": [["Fr", "4e", 0, 0.2227, 0.25], ["Mn", "4c", 0.25, 0.25, 0], ["O", "8f", 0.1303, 0.351, 0.733], ["H", "8f", 0.0493, 0.2813, 0.6508], ["H", "8f", 0.1707, 0.4047, 0.6735], ["F", "8f", 0.0948, 0.1683, 0.9836], ["F", "8f", 0.2295, 0.4973, 0.5625]], "relaxed_in": "r²SCAN+U (U = 1.7 eV on Mn)", "starting_structure": "a guess, made by putting other elements into another crystal's structure, with its cell estimated from like compounds, by learned potentials and a fit to DFT's volumes"}, "ground_state": {"method": "r²SCAN+U", "program": "dft", "energy_above_hull_meV_per_atom": 0, "magnetic_order": "ferromagnetic", "kind_of_order_is_decided_in_this_method": false}, "notes_on_the_results": {"notes": ["Every transition is moved up by 1.79 eV, which makes the least direct gap 4.13 eV, as in HSE06. That is also its band gap.", "The transition across r²SCAN+U's least direct gap, at Γ, is forbidden or nearly so: its Kane energy 2|p|²/m is under 0.01 eV. No transition at that point up to 3.0 eV higher has a mean Kane energy of 1 eV.", "The polarisations' onsets lie close together: their spread, from where one reaches 1 per μm to where all do, is 0.06 eV.", "Up to 11 eV, the mean ε₂, smoothed by 0.1 eV, has 6 peaks, of which the lowest in energy and the most prominent are 0.18 at 6.0 eV, 2.6 at 7.9 eV, 1.6 at 8.8 eV and 1.9 at 10.5 eV.", "The remaining notes are on the crystal's structure and ground state.", "The magnetic order is undecided, since the lowest states are too close to rank with confidence.", "The gap depends on the order: in r²SCAN+U and on the same k-points, another state, with opposed spins and no net moment, has a gap that is 0.07 eV wider."]}, "run_times": {"this_property": ["HSE06 single point with band energies (24 atoms, 3×3×3 k-mesh, bands at 5 k-points, spin-polarised): 26 s on 32 vCPUs (Intel Xeon).", "r²SCAN+U single point with independent-particle optics, 2 runs (24 atoms, 144 k-points, spin-polarised): 70 s (1 k-point for the optics, 44 empty bands) and 16 min (80 empty bands, k·p interpolation between the k-points) on 16 vCPUs (Intel Xeon).", "Together these used 4.9 vCPU-hours."]}}